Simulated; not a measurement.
{"formula": "Fr2CuInCl6", "space_group": "Fm-3m", "property": "relaxed structure and formation energy", "method": {"name": "r²SCAN+rVV10", "program": "dft", "known_error": "On compounds with a large volume per atom in our tests, it missed measured formation enthalpies by 0.06 eV per atom and volumes by 1.7% on average."}, "notes": ["A learned potential took the relaxation's first steps, and DFT finished it. No distortion of lower symmetry was looked for, except any that an order of spins or orbitals brings, so the crystal may be unstable against one.", "The values with spin–orbit coupling rest on a further run, with no atom moved. All the others leave it out.", "The hull is built from a list of measured and predicted phases of these elements, in the same method. Most of those were relaxed by a learned potential and then loosely by DFT, which in a few left the potential's cell as it was.", "Our list of phases has no other structure of this formula, so none was compared.", "Nearly all the compounds of Fr from which the hull is built are copies of like elements' compounds, so a missing competing phase is likelier than usual.", "r²SCAN binds monovalent Cu in halides too weakly against divalent Cu and the metal, by 0.3 to 0.5 eV for each Cu atom in our tests against measurement. So it makes the real CuCl, CuBr and CuI unstable, and halides with less Cu too stable.", "Francium has no stable isotope, so this crystal is radioactive.", "r²SCAN+rVV10 puts Cu's and Ag's filled d levels too high, so such a compound's gap is typically 1 to 2 eV too narrow, and can close."], "caution": "Some of these results are doubtful; see the notes after them.", "structure": {"cell": {"a": 10.215}, "sites": [["Fr", "8c", 0.25, 0.25, 0.25], ["Cu", "4a", 0, 0, 0], ["In", "4b", 0.5, 0.5, 0.5], ["Cl", "24e", 0.2486, 0, 0]], "relaxed_in": "r²SCAN+rVV10", "before_relaxation": {"source": "a guess, made by putting other elements into another crystal's structure, with its cell estimated from like compounds, by learned potentials and a fit to DFT's volumes", "space_group": "Fm-3m", "cell": {"a": 10.331}, "sites": [["Fr", "8c", 0.25, 0.25, 0.25], ["Cu", "4a", 0, 0, 0], ["In", "4b", 0.5, 0.5, 0.5], ["Cl", "24e", 0.2494, 0, 0]]}}, "values": {"formation_energy_eV_per_atom": -1.682, "energy_above_hull_meV_per_atom": 22, "band_gap_eV": 0.07, "gap_is_direct": true, "least_direct_gap_eV": 0.07, "density_g_per_cm3": 5.22, "volume_Å3_per_atom": 26.65, "magnetic_order": "none", "formation_energy_with_spin_orbit_eV_per_atom": -1.68, "band_gap_with_spin_orbit_eV": 0.06, "least_direct_gap_with_spin_orbit_eV": 0.06, "dimensions_of_bonding": 3, "is_polar": false, "nearest_neighbours_Å": {"Cu–Cl": 2.54, "In–Cl": 2.57, "Fr–Cl": 3.61}, "neighbours": {"Fr": "12 Cl at 3.61 Å [FrCl₁₂ cuboctahedron]", "Cu": "6 Cl at 2.54 Å [CuCl₆ octahedron]", "In": "6 Cl at 2.57 Å [InCl₆ octahedron]", "Cl": "1 Cu at 2.54 Å, 1 In at 2.57 Å (Cu–Cl–In 180°) and 4 Fr at 3.61 Å"}, "lowest_mixture_of_other_formulas": [{"formula": "Fr3In2Cl9", "space_group": "R-3c", "share_of_atoms": 0.7, "formation_energy_eV_per_atom": -1.916, "structure_is_by_analogy": true}, {"formula": "FrCuCl3", "space_group": "P6_122", "share_of_atoms": 0.25, "formation_energy_eV_per_atom": -1.452, "structure_is_by_analogy": true}, {"formula": "Cu", "share_of_atoms": 0.05}], "energy_above_that_mixture_meV_per_atom": 22}, "notes_on_the_results": {"notes": ["With a gap as narrow as this crystal's, r²SCAN+rVV10 can put the wrong valley lowest, as it does in Ge.", "Through its 6 Cl, Cu shares corners with 6 In. Through its 6 Cl, In shares corners with 6 Cu. That count leaves out Fr.", "The formation energy is relative to bcc Fr (a calculated form, as the solid has never been made), fcc Cu, fcc In and Cl₂ molecules.", "The relaxed crystal is itself among the listed phases, one built by analogy with a form of Cs₂CuInCl₆.", "No lower state came from starting with parallel spins.", "The band gap is direct, at Γ.", "Spin–orbit coupling changes the gap by at most a third, and on average narrows the direct gaps by under a third of the least one, so the bands are taken not to be inverted by it."]}, "run_times": {"relaxation_and_ground_state": ["The learned potential PET-MAD, first guess at the structure, which DFT may not use (10 atoms): 13 s on 4 vCPUs (AMD EPYC).", "r²SCAN+rVV10 single point, 6 runs (10 atoms): from 17 s (4×4×4 k-mesh, light settings) to 73 s (4×4×4 k-mesh, spin-polarised) on 4 vCPUs (Intel Xeon), summing to 3.8 min.", "r²SCAN+rVV10 relaxation (10 atoms, 5×5×5 k-mesh, 5 steps): 95 s on 4 vCPUs (Intel Xeon).", "r²SCAN+rVV10 single point with band energies (10 atoms, 6×6×6 k-mesh, bands at 47 k-points): 6 s on 16 vCPUs (AMD EPYC).", "r²SCAN+rVV10 single point with band energies (10 atoms, 6×6×6 k-mesh, bands at 2 k-points): 32 s on 4 vCPUs (Intel Xeon).", "r²SCAN+rVV10+SOC single point with band energies, 2 runs (10 atoms, 5×5×5 k-mesh): 37 s (with a search for the band edges over many further k-points) and 61 s (bands at 7 k-points) on 16 vCPUs.", "Together these used 52 vCPU-minutes."]}}